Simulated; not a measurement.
{"series": "Mg in the voids of amorphous compounds that are half Ta", "what_changes": "the other half", "about": "These values are gathered from the members' own records, and the series may have further members that aren't given here. A pair of members is compared in the methods that have both. The methods disagree on it if two put it in opposite orders, each by more than any stated margin, and it's otherwise too close to tell if one is within that margin. Signs are counted likewise. A percentage is null where the mean size is within the margin. Agreement between methods doesn't show that they're right.", "quantities": [{"quantity": "the mean solution energy of an extra atom that was put into a void, against its element, in eV", "methods_and_checks": ["Plane-wave PAW DFT, on paths that a learned potential proposed, in cells of 100 to 120 atoms that learned potentials quenched. The other methods are single points on them, and PBEsol's and RPBE's are scaled to their own volumes. This missed its check. It rests on three loose measurements of Cu's activation energy, with a mark of 25% on average. The last probably includes the energy of solution, and our mean top over the element is 58% under it. We found no value that we could use for amorphous Ta–N, Ta–Si–N, Ti–Si–N, W–N or a carbide. In 32 scored cases in metallic glasses the same barrier was on average 53% off, and too low in all. So these single hops' barriers and rates shouldn't be taken for those of long-range diffusion. No solution energy was checked. Sites differ, so in nitrides and carbides a case's mean solution energy has a standard error of about 0.24 eV (34% of its typical size), and its mean barrier one of 0.23 eV (18%). In other hosts those are 0.16 eV (26%) and 0.18 eV (16%)."], "members": [{"member": "amorphous TaC", "note": "Its record has doubts on 4 of 6 places.", "PBEsol": -0.77, "RPBE": -0.35}, {"member": "amorphous TaN", "note": "Its record has doubts on 2 of 6 places.", "r²SCAN": 0.36, "PBEsol": 0.11, "RPBE": 0.52}, {"member": "amorphous Ta₅₀N₃₂O₁₈", "note": "Its record has doubts on 2 of 6 places.", "r²SCAN": -1.34, "PBEsol": -1.31, "RPBE": -0.82}]}, {"quantity": "the mean barrier of the lowest single hop that was found from where it came to rest, in eV", "methods_and_checks": ["Plane-wave PAW DFT, on paths that a learned potential proposed, in cells of 100 to 120 atoms that learned potentials quenched. The other methods are single points on them, and PBEsol's and RPBE's are scaled to their own volumes. This missed its check. It rests on three loose measurements of Cu's activation energy, with a mark of 25% on average. The last probably includes the energy of solution, and our mean top over the element is 58% under it. We found no value that we could use for amorphous Ta–N, Ta–Si–N, Ti–Si–N, W–N or a carbide. In 32 scored cases in metallic glasses the same barrier was on average 53% off, and too low in all. So these single hops' barriers and rates shouldn't be taken for those of long-range diffusion. No solution energy was checked. Sites differ, so in nitrides and carbides a case's mean solution energy has a standard error of about 0.24 eV (34% of its typical size), and its mean barrier one of 0.23 eV (18%). In other hosts those are 0.16 eV (26%) and 0.18 eV (16%)."], "members": [{"member": "amorphous TaC", "note": "Its record has doubts on 4 of 6 places.", "r²SCAN": 1.93, "PBEsol": 1.9, "RPBE": 1.81}, {"member": "amorphous TaN", "note": "Its record has doubts on 2 of 6 places.", "r²SCAN": 1.69, "PBEsol": 1.68, "RPBE": 1.52}, {"member": "amorphous Ta₅₀N₃₂O₁₈", "note": "Its record has doubts on 2 of 6 places.", "PBEsol": 1.35, "RPBE": 1.24}]}, {"quantity": "the mean energy at that hop's top, against the guest's element, in eV", "methods_and_checks": ["Plane-wave PAW DFT, on paths that a learned potential proposed, in cells of 100 to 120 atoms that learned potentials quenched. The other methods are single points on them, and PBEsol's and RPBE's are scaled to their own volumes. This missed its check. It rests on three loose measurements of Cu's activation energy, with a mark of 25% on average. The last probably includes the energy of solution, and our mean top over the element is 58% under it. We found no value that we could use for amorphous Ta–N, Ta–Si–N, Ti–Si–N, W–N or a carbide. In 32 scored cases in metallic glasses the same barrier was on average 53% off, and too low in all. So these single hops' barriers and rates shouldn't be taken for those of long-range diffusion. No solution energy was checked. Sites differ, so in nitrides and carbides a case's mean solution energy has a standard error of about 0.24 eV (34% of its typical size), and its mean barrier one of 0.23 eV (18%). In other hosts those are 0.16 eV (26%) and 0.18 eV (16%)."], "members": [{"member": "amorphous TaC", "note": "Its record has doubts on 4 of 6 places.", "PBEsol": 1.14, "RPBE": 1.46}, {"member": "amorphous TaN", "note": "Its record has doubts on 2 of 6 places.", "r²SCAN": 2.05, "PBEsol": 1.79, "RPBE": 2.04}, {"member": "amorphous Ta₅₀N₃₂O₁₈", "note": "Its record has doubts on 2 of 6 places.", "r²SCAN": 0.09, "PBEsol": 0.05, "RPBE": 0.42}]}]}